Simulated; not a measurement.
{"formula": "La2Pt4AuSi3", "space_group": "P-4m2", "property": "electric field gradients and quadrupole couplings", "method": {"name": "r²SCAN", "program": "dft", "known_error": "These runs use's own PAW data, which differ from the ground state's."}, "notes": ["The gradients are for atoms at rest. Vzz is the tensor's principal value of largest size. A coupling is the size of eQVzz/h, for the isotope's tabulated quadrupole moment Q (Stone, IAEA, INDC(NDS)-0833, 2021). A site's number counts its element's sites in the structure's order.", "Spin–orbit coupling is left out, which can move the gradients at and beside Pt and Au. In our tests it moved some heavy elements' by next to nothing, and Bi's in Bi₂Se₃ by over half."], "caution": "Some of these results are doubtful; see the notes after them.", "values": {"sites": {"La": {"Vzz_1e21_V_per_m2": 4.45, "asymmetry": 0.94, "isotope": "139La", "quadrupole_coupling_size_MHz": 22.2, "highest_NQR_line_MHz": 4.3}, "Pt1": {"Vzz_1e21_V_per_m2": 2.33, "asymmetry": 0.0}, "Pt2": {"Vzz_1e21_V_per_m2": null}, "Pt3": {"Vzz_1e21_V_per_m2": 16.3, "asymmetry": 0.01}, "Au": {"Vzz_1e21_V_per_m2": 13.6, "asymmetry": 0.0, "Vzz_axis": "along c", "isotope": "197Au", "quadrupole_coupling_size_MHz": 179, "highest_NQR_line_MHz": 89.7}, "Si1": {"Vzz_1e21_V_per_m2": -1.73, "asymmetry": 0.0}, "Si2": {"Vzz_1e21_V_per_m2": -1.65, "asymmetry": 0.19}}}, "structure": {"cell": {"a": 4.324, "c": 10.204}, "sites": [["La", "2g", 0, 0.5, 0.2552], ["Pt", "1a", 0, 0, 0], ["Pt", "1b", 0.5, 0.5, 0], ["Pt", "2g", 0, 0.5, 0.6501], ["Au", "1c", 0.5, 0.5, 0.5], ["Si", "1d", 0, 0, 0.5], ["Si", "2g", 0, 0.5, 0.8799]], "relaxed_in": "r²SCAN", "starting_structure": "a calculated one from the Alexandria database"}, "ground_state": {"method": "r²SCAN", "program": "dft", "energy_above_hull_meV_per_atom": 87, "magnetic_order": "none"}, "notes_on_the_results": {"notes": ["In 10²¹ V/m², Vzz comes out as +1.49 (asymmetry 0.00) at Pt2. That isn't given as a value, since it changes much with the k-points.", "By Löwdin's projections in the DFT code, Au's d orbitals hold 9.63 electrons, and dxy + dx²−y² − (dxz + dyz)/2 − dz² is +0.01, with z along the axis of Vzz. These counts move charge from anions to cations, so they compare only between sites with like neighbours, and to about 0.03 electron. A positive imbalance makes Vzz more positive, but uneven p orbitals, which aren't counted, often outweigh it.", "The gradient at Pt1 and Pt3 is what is left of large parts that cancel.", "The gradient at Au is less sure than the known error says. Those of linear gold(I) were 11 to 38% too small, and those of square-planar gold(III) up to 1.9 mm/s off, most of all where the measured one is near zero.", "At La, Pt1, Pt3, Si1 and Si2, a coarser mesh of k-points may change the gradient by up to a quarter, or by 0.04 × 10²¹ V/m² where it is small.", "We haven't compared a gradient at Pt1 and Pt3 with measurement, so the known error doesn't cover it.", "Where the asymmetry is near 1, Vzz's sign and axis say little."]}, "run_times": {"this_property": ["r²SCAN single point with electric field gradients (10 atoms, 2,048 k-points): 4.2 min on 4 vCPUs (Intel Xeon).", "r²SCAN single point with electric field gradients on a coarser k-mesh as a check (10 atoms, 968 k-points): 1.7 min on 4 vCPUs (Intel Xeon).", "r²SCAN single point (10 atoms, 486 k-points): 52 s on 4 vCPUs (Intel Xeon).", "Together these used 27 vCPU-minutes."]}}